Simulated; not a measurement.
{"formula": "SrY2Ge2", "space_group": "P4/mbm", "property": "electric field gradients and quadrupole couplings", "method": {"name": "r²SCAN", "program": "dft", "known_error": "In our tests on 74 crystals, 83 quadrupole couplings of various elements lay typically 10% from the measured ones, and within 25% four times in five, though small ones can be far off."}, "notes": ["The gradients are for atoms at rest. Vzz is the tensor's principal value of largest size. A coupling is the size of eQVzz/h, for the isotope's tabulated quadrupole moment Q (Stone, IAEA, INDC(NDS)-0833, 2021)."], "caution": "Some of these results are doubtful; see the notes after them.", "structure": {"cell": {"a": 7.794, "c": 4.337}, "sites": [["Y", "4g", 0.1746, 0.6746, 0], ["Sr", "2b", 0, 0, 0.5], ["Ge", "4h", 0.3846, 0.8846, 0.5]], "relaxed_in": "r²SCAN", "starting_structure": "a guess, made by putting other elements into a known structure and scaling its cell"}, "values": {"sites": {"Y": {"Vzz_1e21_V_per_m2": 2.92, "asymmetry": 0.41}, "Sr": {"Vzz_1e21_V_per_m2": 1.68, "asymmetry": 0.0, "isotope": "87Sr", "quadrupole_coupling_size_MHz": 12.4, "highest_NQR_line_MHz": 2.07}, "Ge": {"Vzz_1e21_V_per_m2": 11.1, "asymmetry": 0.32, "Vzz_axis": "at right angles to c (towards a neighbouring Ge)", "isotope": "73Ge", "quadrupole_coupling_size_MHz": 52.7, "highest_NQR_line_MHz": 8.72}}}, "ground_state": {"method": "r²SCAN", "program": "dft", "energy_above_hull_meV_per_atom": 223, "magnetic_order": "none"}, "notes_on_the_results": {"notes": ["By Löwdin's projections, Ge's p orbital along the axis of Vzz holds 0.88 electrons, and the two across it 1.16 each on average. These counts move charge from anions to cations, so they compare only between sites with like neighbours, and to about 0.03 electron. In our tests such counts followed large changes of a gradient, but not always those of about 10%.", "At Y and Sr, a coarser mesh of k-points may change the gradient by up to a quarter, or by 0.04 × 10²¹ V/m² where it is small."]}, "run_times": {"this_property": ["r²SCAN single point with electric field gradients, 2 runs (10 atoms): 7 s (704 k-points) and 8 s (1,536 k-points) on 16 vCPUs (AMD EPYC).", "r²SCAN single point (10 atoms, 350 k-points): 25 s on 4 vCPUs (AMD EPYC).", "Together these used 5.7 vCPU-minutes."]}}